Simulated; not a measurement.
{"material": "amorphous SiO₂/largely crystalline HfO₂ with an oxide layer of 50% Li and 50% Ta", "family": "dipole layers between amorphous silica and largely crystalline hafnia", "design": {"dopant": "Li", "codopant": "Ta", "share": 50}, "added_cations_1e14_per_cm2": {"Li": 3.63, "Ta": 3.63}, "method": "Learned potentials made this structure. NEP89 quenched the two films, and PET-MAD relaxed them, and then, with every mass set to 25 u, melted the middle of the stack at 5000 K, held it at 3200 K for 4.5 ps, cooled it to 1400 K in 9 ps and then to 100 K, and relaxed it. r²SCAN at 500 eV (PAW, Γ point, dipole correction) then relaxed it for up to 12 steps, towards 0.12 eV/Å. Atoms tagged 0 stayed where the potentials put them, and those tagged 2 moved as one body. The undoped stacks' and crystalline oxides' values were calculated beforehand in the DFT code, with the same PAW files. A threshold shift is the vacuum step of a blank, which is the same stack with a layer of HfO₂, less this stack's.", "check_against_measurements": "This method missed its check: for six elements, differences between mean shifts were 0.32 V off, where 0.25 was allowed and predicting no change gives 0.44. That supports a large change's direction, and not its size. The other quantities are unchecked. No measured shift was compared for Li.", "limits": "There is no silicon channel, gate metal or fixed charge, and the layer was put at the interface by hand. The potentials have no explicit long-range electrostatics. PET-MAD's energies favour large dipoles more than r²SCAN's do, so it probably exaggerates differences between layers. The slab's free faces can set its gap. The melt's height is fixed by an assumed volume for each oxide, which the added thickness mostly repeats.", "note": "This is one small glass. Its step scatters from glass to glass by 0.6 to 1.2 V, depending on the layer, so only the mean of many is a prediction. A state's shares are as the DFT code divides it among the atoms, and another division would give other shares.", "zero_of_the_shifts": "The blank only adds HfO₂ to HfO₂, which should shift nothing, yet its vacuum step lies 0.26 ± 0.05 V from that of the stack with no layer, for an unknown cause. So the zero of these shifts is unsure by about that much, and those from the blank were mostly more negative than the measured ones.", "threshold_shift_of_all_cells_V": {"mean": -0.584, "standard_error": 0.069, "cells": 128, "mean_from_the_stack_with_no_layer": -0.319}, "r2SCAN": {"vacuum_step_hafnia_less_silica_eV": -1.509, "slab_gap_eV": 3.407, "highest_filled_state_shares": {"O": 0.93, "Si": 0.0, "Hf": 0.07, "Li": 0.0, "Ta": 0.0}, "lowest_empty_state_shares": {"O": 0.32, "Si": 0.0, "Hf": 0.06, "Li": 0.0, "Ta": 0.61}, "threshold_shift_V": -0.171, "largest_force_left_eV_per_angstrom": 0.097, "dopants": {"Li": {"effective_coordination_number": 3.66, "oxygen_bond_angstrom": 1.999, "share_of_its_oxygens_on_Si": 0.82, "share_of_its_oxygens_on_Hf": 0.36}, "Ta": {"effective_coordination_number": 5.08, "oxygen_bond_angstrom": 1.966, "share_of_its_oxygens_on_Si": 0.19, "share_of_its_oxygens_on_Hf": 0.76}}, "Si_O_Si_bridges": 42, "oxygens_on_one_Si": 12, "O_O_bonds": 0}, "structure_from_the_learned_potentials": {"cell_angstrom": [10.5, 10.5, 29.0], "elements": "O O Si O O Si O Si Si O O O Si O O O O O O O O O O Si O O O O O Si Si O Si Si O O O O Si O O O O Si Si O Si Si Si O O Si Si O Si O O O Si O O O Si O Si O O Si O O O Si O O Hf O O O Hf O Hf O O O O O O Hf O O Hf O O O O O Hf O Hf O Hf O Hf O Hf Hf O Hf Hf Hf O Hf O O Hf O O Hf O Hf O Hf O O O O O O O O Hf Hf O Hf O O O O Hf O Hf O O O Li O O Li O O Ta O Li O O Ta O O O O Li Ta O Ta", "tags": "10111001000001111011110001100110010111100010001010000010110100100001101012122121121112211211112112221122221222212121212211221221111211122221121211111111111111111111", "positions_angstrom": [[6.964, 7.437, 11.791], [4.267, 9.809, 9.085], [2.257, 9.849, 11.997], [9.545, 2.762, 13.672], [0.858, 9.585, 12.67], [1.011, 0.326, 7.037], [6.202, 9.382, 7.164], [7.24, 0.068, 12.33], [4.406, 6.244, 7.506], [1.91, 1.123, 5.936], [3.037, 5.492, 7.897], [6.726, 3.792, 5.476], [10.164, 8.204, 6.925], [0.949, 6.268, 10.433], [7.821, 0.052, 13.87], [2.429, 8.769, 10.689], [8.704, 3.742, 11.495], [7.624, 4.59, 7.895], [2.042, 6.793, 13.527], [6.341, 8.064, 14.457], [3.373, 9.826, 13.192], [2.546, 0.596, 10.889], [8.337, 10.475, 8.155], [10.288, 6.881, 9.466], [7.386, 8.302, 9.203], [1.887, 3.927, 9.605], [8.285, 9.674, 11.401], [5.408, 3.419, 7.758], [9.9, 5.67, 8.46], [3.397, 6.158, 12.886], [5.899, 8.092, 12.849], [10.489, 1.35, 7.743], [3.357, 1.663, 6.463], [1.676, 4.857, 10.885], [8.288, 2.269, 6.823], [0.828, 3.887, 11.866], [3.081, 5.348, 11.51], [0.956, 2.411, 17.783], [7.927, 8.203, 10.742], [9.252, 4.658, 5.973], [2.946, 2.609, 7.744], [0.332, 9.541, 6.312], [4.557, 7.256, 12.634], [2.288, 4.052, 8.072], [7.985, 3.82, 6.504], [8.599, 2.178, 9.459], [7.739, 2.744, 10.709], [4.647, 9.438, 7.544], [2.753, 10.02, 9.648], [0.233, 6.815, 6.29], [1.908, 10.267, 8.262], [6.268, 4.406, 8.748], [8.918, 1.454, 8.061], [4.84, 5.424, 6.14], [3.65, 10.039, 14.792], [10.433, 8.205, 8.539], [3.764, 5.11, 14.056], [6.506, 3.673, 10.16], [7.622, 9.087, 7.818], [9.276, 7.322, 10.654], [4.16, 0.255, 6.69], [5.475, 5.844, 8.715], [9.881, 3.934, 12.594], [4.175, 7.852, 7.296], [10.364, 5.351, 6.928], [8.543, 8.26, 6.765], [1.026, 4.237, 7.071], [9.594, 6.483, 14.348], [8.163, 5.944, 14.916], [4.233, 2.712, 5.546], [5.885, 9.669, 12.366], [5.255, 3.833, 6.162], [0.339, 9.626, 17.829], [6.599, 0.954, 23.463], [6.613, 9.582, 19.337], [6.602, 4.454, 23.473], [1.348, 0.952, 23.464], [7.896, 6.013, 17.714], [2.643, 9.694, 23.095], [10.235, 1.329, 15.921], [6.685, 2.811, 19.397], [9.369, 2.702, 21.704], [3.165, 9.883, 17.955], [10.392, 6.162, 18.063], [5.94, 0.956, 19.76], [9.04, 7.954, 23.516], [6.647, 6.2, 21.511], [6.832, 6.628, 16.061], [5.451, 4.508, 19.838], [6.644, 9.704, 21.506], [1.586, 6.174, 19.237], [2.85, 4.451, 19.092], [2.858, 1.032, 19.816], [2.7, 7.816, 19.278], [6.648, 2.71, 21.509], [9.835, 5.433, 13.128], [1.869, 2.63, 19.54], [1.396, 6.198, 21.511], [2.646, 2.698, 23.097], [6.6, 7.955, 23.465], [6.622, 6.292, 19.45], [2.722, 6.28, 17.16], [7.895, 9.7, 23.09], [4.116, 9.696, 21.704], [10.482, 0.952, 21.99], [7.896, 2.7, 23.094], [7.925, 7.873, 19.528], [7.896, 6.201, 23.097], [2.644, 6.196, 23.099], [10.481, 7.951, 21.991], [3.789, 7.948, 23.522], [1.59, 2.252, 15.864], [3.794, 4.446, 23.523], [5.212, 6.45, 17.981], [5.23, 7.948, 21.994], [5.429, 8.02, 19.913], [4.118, 6.198, 21.711], [9.776, 0.945, 17.931], [1.348, 7.948, 23.467], [10.485, 4.451, 21.994], [5.473, 5.157, 16.022], [9.421, 8.152, 18.222], [9.04, 0.948, 23.515], [9.367, 9.702, 21.698], [0.288, 6.404, 15.454], [3.788, 0.943, 23.517], [1.398, 2.708, 21.51], [3.399, 8.622, 15.578], [0.199, 4.324, 19.729], [0.217, 7.952, 19.844], [2.087, 5.493, 15.284], [5.235, 4.45, 21.998], [1.181, 3.815, 14.811], [1.794, 9.792, 19.371], [0.273, 0.961, 19.795], [4.121, 2.7, 21.71], [1.394, 9.699, 21.508], [9.044, 4.449, 23.517], [5.23, 0.948, 21.992], [5.229, 10.451, 15.08], [3.863, 8.157, 17.518], [1.351, 4.451, 23.472], [7.964, 4.618, 19.693], [9.368, 6.201, 21.708], [0.368, 7.563, 12.168], [6.904, 2.983, 14.694], [9.047, 3.802, 16.523], [1.053, 8.333, 14.275], [5.532, 3.109, 17.775], [8.428, 10.079, 18.62], [9.253, 4.535, 18.317], [3.132, 3.741, 16.464], [9.608, 9.639, 13.161], [9.672, 7.927, 13.708], [5.88, 9.079, 17.32], [4.391, 4.583, 17.602], [7.146, 1.535, 11.645], [8.163, 8.455, 16.374], [8.583, 2.514, 18.635], [7.773, 0.882, 16.358], [5.268, 3.97, 14.587], [6.937, 9.838, 15.655], [2.714, 0.778, 15.244], [8.508, 2.474, 15.247]]}, "structure_after_r2SCAN": {"cell_angstrom": [10.5, 10.5, 29.0], "elements": "O O Si O O Si O Si Si O O O Si O O O O O O O O O O Si O O O O O Si Si O Si Si O O O O Si O O O O Si Si O Si Si Si O O Si Si O Si O O O Si O O O Si O Si O O Si O O O Si O O Hf O O O Hf O Hf O O O O O O Hf O O Hf O O O O O Hf O Hf O Hf O Hf O Hf Hf O Hf Hf Hf O Hf O O Hf O O Hf O Hf O Hf O O O O O O O O Hf Hf O Hf O O O O Hf O Hf O O O Li O O Li O O Ta O Li O O Ta O O O O Li Ta O Ta", "tags": "10111001000001111011110001100110010111100010001010000010110100100001101012122121121112211211112112221122221222212121212211221221111211122221121211111111111111111111", "positions_angstrom": [[6.956, 7.609, 11.818], [4.267, 9.809, 9.085], [2.228, 10.189, 11.957], [9.46, 3.048, 13.56], [0.847, 10.027, 12.689], [1.011, 0.326, 7.037], [6.202, 9.382, 7.164], [7.248, 0.219, 12.226], [4.406, 6.244, 7.506], [1.91, 1.123, 5.936], [3.037, 5.492, 7.897], [6.726, 3.792, 5.476], [10.164, 8.204, 6.925], [1.009, 6.352, 10.37], [7.777, 0.21, 13.776], [2.335, 8.975, 10.758], [8.782, 3.955, 11.306], [7.624, 4.59, 7.895], [1.968, 7.117, 13.342], [6.165, 8.405, 14.372], [3.392, 10.207, 13.088], [2.585, 0.808, 10.752], [8.337, 10.475, 8.155], [10.288, 6.881, 9.466], [7.386, 8.302, 9.203], [1.933, 3.957, 9.622], [8.285, 9.808, 11.303], [5.408, 3.419, 7.758], [9.9, 5.67, 8.46], [3.339, 6.453, 12.766], [5.828, 8.35, 12.745], [10.489, 1.35, 7.743], [3.357, 1.663, 6.463], [1.735, 4.958, 10.85], [8.288, 2.269, 6.823], [0.855, 4.072, 11.869], [3.12, 5.506, 11.461], [0.799, 2.911, 17.651], [7.952, 8.289, 10.739], [9.252, 4.658, 5.973], [2.946, 2.609, 7.744], [0.332, 9.541, 6.312], [4.477, 7.556, 12.464], [2.288, 4.052, 8.072], [7.985, 3.82, 6.504], [8.599, 2.178, 9.459], [7.798, 2.873, 10.669], [4.647, 9.438, 7.544], [2.763, 10.112, 9.632], [0.233, 6.815, 6.29], [1.908, 10.267, 8.262], [6.268, 4.406, 8.748], [8.918, 1.454, 8.061], [4.84, 5.424, 6.14], [3.58, 10.484, 14.679], [10.433, 8.205, 8.539], [3.698, 5.493, 14.009], [6.5, 3.723, 10.168], [7.622, 9.087, 7.818], [9.29, 7.379, 10.649], [4.16, 0.255, 6.69], [5.475, 5.844, 8.715], [9.869, 4.189, 12.487], [4.175, 7.852, 7.296], [10.364, 5.351, 6.928], [8.543, 8.26, 6.765], [1.026, 4.237, 7.071], [9.528, 6.798, 14.158], [8.08, 6.328, 14.749], [4.233, 2.712, 5.546], [5.855, 9.893, 12.191], [5.255, 3.833, 6.162], [0.174, 10.161, 17.687], [6.396, 1.507, 23.304], [6.44, 10.125, 19.181], [6.4, 5.006, 23.314], [1.145, 1.505, 23.305], [7.693, 6.404, 17.573], [2.441, 10.247, 22.936], [10.137, 1.783, 15.807], [6.509, 3.325, 19.252], [9.167, 3.255, 21.545], [3.001, 10.405, 17.826], [10.189, 6.704, 17.923], [5.762, 1.491, 19.636], [8.838, 8.507, 23.357], [6.445, 6.753, 21.353], [6.71, 6.972, 15.867], [5.255, 5.058, 19.627], [6.441, 10.257, 21.347], [1.406, 6.69, 19.066], [2.673, 4.99, 19.002], [2.674, 1.568, 19.682], [2.508, 8.342, 19.142], [6.446, 3.263, 21.351], [9.764, 5.692, 12.99], [1.7, 3.168, 19.399], [1.193, 6.751, 21.353], [2.443, 3.251, 22.938], [6.397, 8.508, 23.306], [6.458, 6.824, 19.288], [2.562, 6.773, 17.049], [7.693, 10.253, 22.931], [3.913, 10.249, 21.545], [10.279, 1.505, 21.831], [7.694, 3.253, 22.935], [7.743, 8.387, 19.358], [7.694, 6.754, 22.938], [2.442, 6.748, 22.94], [10.278, 8.504, 21.832], [3.587, 8.501, 23.363], [1.499, 2.677, 15.761], [3.591, 4.999, 23.365], [5.077, 6.972, 17.781], [5.028, 8.501, 21.835], [5.236, 8.554, 19.732], [3.916, 6.751, 21.552], [9.622, 1.474, 17.805], [1.145, 8.5, 23.308], [10.282, 5.004, 21.835], [5.37, 5.499, 15.94], [9.265, 8.703, 18.098], [8.838, 1.501, 23.356], [9.165, 10.255, 21.539], [0.204, 6.761, 15.285], [3.586, 1.496, 23.358], [1.196, 3.261, 21.351], [3.276, 9.093, 15.484], [0.025, 4.867, 19.58], [0.036, 8.506, 19.702], [2.002, 5.88, 15.181], [5.032, 5.003, 21.839], [1.1, 4.205, 14.68], [1.625, 10.323, 19.225], [0.083, 1.507, 19.66], [3.918, 3.253, 21.551], [1.192, 10.252, 21.349], [8.841, 5.002, 23.358], [5.027, 1.501, 21.833], [5.164, 10.882, 14.916], [3.718, 8.668, 17.432], [1.149, 5.004, 23.313], [7.793, 5.126, 19.605], [9.166, 6.754, 21.549], [0.456, 7.878, 12.04], [6.822, 3.401, 14.556], [8.959, 4.27, 16.398], [1.005, 8.659, 14.187], [5.308, 3.518, 17.67], [8.267, 10.604, 18.488], [9.062, 5.047, 18.194], [2.964, 4.208, 16.42], [9.598, 9.969, 13.105], [9.637, 8.223, 13.486], [5.726, 9.678, 17.23], [4.265, 5.062, 17.53], [7.228, 1.717, 11.653], [7.97, 8.823, 16.288], [8.376, 3.026, 18.496], [7.68, 1.323, 16.192], [5.128, 4.268, 14.525], [6.831, 10.251, 15.545], [2.67, 1.252, 15.087], [8.421, 2.919, 15.146]]}, "run_times": ["melt and quench of 2 cells with the learned potential PET-MAD, 64 runs (164 atoms): 1,994 to 6,087 s each on 4 vCPUs (AMD EPYC, Intel Xeon).", "r²SCAN relaxation, 128 runs (164 atoms): 133 to 857 s each on 16 vCPUs (AMD EPYC, Intel Xeon).", "HSE06 single point, 4 runs (164 atoms): 592 to 781 s each on 16 vCPUs (AMD EPYC, Intel Xeon)."]}